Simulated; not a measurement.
{"formula": "CoAl3", "space_group": "P4_2/mnm", "property": "electric field gradients and quadrupole couplings", "method": {"name": "r²SCAN", "program": "dft", "known_error": "In our tests on 74 crystals, 83 quadrupole couplings of various elements lay typically 10% from the measured ones, and within 25% four times in five, though small ones can be far off."}, "notes": ["The gradients are for atoms at rest. Vzz is the tensor's principal value of largest size. A coupling is the size of eQVzz/h, for the isotope's tabulated quadrupole moment Q (Stone, IAEA, INDC(NDS)-0833, 2021). A site's number counts its element's sites in the structure's order.", "The remaining notes are on the crystal's structure and ground state.", "r²SCAN puts the magnetic metals Cr, Fe and Co too low in energy beside many of their compounds, so one that has been made can seem unstable, most of all where that element is among its competing phases."], "caution": "Some of these results are doubtful; see the notes after them.", "values": {"sites": {"Co": {"Vzz_1e21_V_per_m2": 2.7, "asymmetry": 0.22, "isotope": "59Co", "quadrupole_coupling_size_MHz": 27.5, "highest_NQR_line_MHz": 5.86}, "Al1": {"Vzz_1e21_V_per_m2": -5.72, "asymmetry": 0.05, "Vzz_axis": "at right angles to c (towards a neighbouring Co)", "isotope": "27Al", "quadrupole_coupling_size_MHz": 20.3, "highest_NQR_line_MHz": 6.08}, "Al2": {"Vzz_1e21_V_per_m2": -4.67, "asymmetry": 0.62, "Vzz_axis": "towards a neighbouring Co", "isotope": "27Al", "quadrupole_coupling_size_MHz": 16.6, "highest_NQR_line_MHz": 4.67}}}, "structure": {"cell": {"a": 6.215, "c": 6.196}, "sites": [["Co", "4f", 0.1496, 0.1496, 0], ["Al", "4c", 0, 0.5, 0], ["Al", "8j", 0.3455, 0.3455, 0.2551]], "relaxed_in": "r²SCAN", "starting_structure": "a calculated one from the Alexandria database"}, "ground_state": {"method": "r²SCAN", "program": "dft", "energy_above_hull_meV_per_atom": 34, "magnetic_order": "none"}, "notes_on_the_results": {"notes": ["By Löwdin's projections, Al1's p orbital along the axis of Vzz holds 0.87 electrons, and the two across it 0.60 each on average; Al2's p orbital along the axis of Vzz holds 0.87 electrons, and the two across it 0.66 each on average. These counts move charge from anions to cations, so they compare only between sites with like neighbours, and to about 0.03 electron. In our tests such counts followed large changes of a gradient, but not always those of about 10%.", "At Co, a coarser mesh of k-points may change the gradient by up to a quarter, or by 0.04 × 10²¹ V/m² where it is small.", "The remaining notes are on the crystal's structure and ground state.", "The crystal lies 34 meV per atom above another structure of this formula, one built by analogy with a form of IrAl₃, in space group P6_3/mmc."]}, "run_times": {"this_property": ["r²SCAN single point with electric field gradients (16 atoms, 768 k-points): 10 s on 16 vCPUs (AMD EPYC).", "r²SCAN single point with electric field gradients (16 atoms, 360 k-points): 17 s on 4 vCPUs (AMD EPYC).", "r²SCAN single point (16 atoms, 360 k-points): 24 s on 4 vCPUs (AMD EPYC).", "Together these used 5.4 vCPU-minutes."]}}